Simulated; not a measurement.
{"formula": "NiGaCrO4", "space_group": "Imma", "property": "electronic permittivity and Born charges", "method": {"name": "HSE06 perturbation theory, with the ions held, on the structure from r²SCAN+U (U = 2.4 eV on Ni and 1 eV on Cr), in its magnetic order and averaged over that order's domains", "program": "dft", "known_error": "In our tests of HSE06 on 15 magnetic insulators, beside four in which it gave no value or didn't finish, the electronic permittivity was typically 6% from the measured one, and no crystal's mean error was much over 10%, except in two compounds of Eu, whose values were 20 and 51% too high."}, "notes": ["The indices and the reflectance, at normal incidence, hold well below the gap and above the vibrations, and the polarisability is by Clausius and Mossotti's relation. A single permittivity is a mean over directions, and the single index and the reflectance follow from the mean electronic permittivity. The principal indices are listed lowest first, and the birefringence is their spread.", "Tensors have x along a and y in the plane of a and b, and a Born tensor is that of the atom at its site's listed position, with a row for each direction of the field. An element's sites are numbered in the structure's order.", "The structure's stability wasn't tested in HSE06.", "The remaining notes are on the crystal's structure and ground state.", "In our tests on oxides, the gap in r²SCAN with a U missed measured ones by 0.5 eV on average, and was about as often too wide as too narrow.", "r²SCAN+U can choose the wrong magnetic order, or give one to a crystal that really has none."], "caution": "The crystal's structure or ground state is in some doubt; see the notes after the results.", "structure": {"cell": {"a": 5.81, "b": 5.868, "c": 8.302}, "sites": [["Ni", "4c", 0.25, 0.25, 0.25], ["Ga", "4e", 0, 0.25, 0.6323], ["Cr", "4a", 0, 0, 0], ["O", "8h", 0, 0.0069, 0.2386], ["O", "8i", 0.2362, 0.25, -0.0003]], "relaxed_in": "r²SCAN+U (U = 2.4 eV on Ni and 1 eV on Cr)", "starting_structure": "a calculated one from the Alexandria database"}, "values": {"electronic_permittivity": 4.26, "refractive_index": 2.06, "principal_refractive_indices": [2.033, 2.076, 2.083], "birefringence": 0.05, "reflectance_below_the_gap": 0.121, "electronic_polarisability_Å3_per_formula_unit": 8.8, "electronic_permittivity_tensor": [[4.13, 0, 0], [0, 4.34, 0], [0, 0, 4.31]], "born_charges_e": [{"site": "Ni", "mean": 1.96, "tensor": [[2.0, 0, 0.27], [0, 1.99, 0], [0.3, 0, 1.88]]}, {"site": "Ga", "mean": 3.18, "tensor": [[3.36, 0, 0], [0, 2.96, 0], [0, 0, 3.21]]}, {"site": "Cr", "mean": 3.11, "tensor": [[2.59, 0, 0], [0, 3.44, 0.04], [0, 0.04, 3.3]]}, {"site": "O1", "mean": -2.03, "tensor": [[-1.62, 0, 0], [0, -2.1, 0.34], [0, 0.25, -2.38]]}, {"site": "O2", "mean": -2.09, "tensor": [[-2.35, 0, 0.3], [0, -2.09, 0], [0.4, 0, -1.82]]}]}, "ground_state": {"method": "r²SCAN+U", "program": "dft", "energy_above_hull_meV_per_atom": 5, "magnetic_order": "antiferromagnetic"}, "notes_on_the_results": {"notes": ["The remaining notes are on the crystal's structure and ground state.", "The crystal lies 5 meV per atom above another structure of this formula, one from OQMD in space group P4_122."]}, "run_times": {"this_property": ["HSE06 single point (28 atoms, 3×3×3 k-mesh, spin-polarised): 61 s on 16 vCPUs (Intel Xeon).", "HSE06 DFPT permittivity and Born charges with their ground state (28 atoms, 3×3×3 k-mesh, further k-points of its own for the field's response, spin-polarised): 6.4 min on 32 vCPUs (Intel Xeon).", "Together these used 3.7 vCPU-hours."]}}